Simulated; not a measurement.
{"formula": "TiW", "space_group": "Amm2", "property": "relaxed structure and formation energy", "method": {"name": "r²SCAN", "program": "dft", "known_error": "On alloys and other crystals with few anions or none in our tests, it missed measured formation enthalpies by 0.05 eV per atom and volumes by 1.5% on average. Its competing phases and elements may have used one too. Put on one zero, their energies agreed within 0.13 meV per atom in nine of ten, but about one magnetic run in fifty ended in another state."}, "notes": ["A learned potential took the relaxation's first steps, and DFT finished it. No distortion of lower symmetry was looked for, except any that an order of spins or orbitals brings, so the crystal may be unstable against one.", "The values with spin–orbit coupling rest on a further run, with no atom moved. All the others leave it out.", "The hull is built from a list of measured and predicted phases of these elements, in the same method. Most of those were relaxed by a learned potential and then loosely by DFT, which in a few left the potential's cell as it was.", "In our tests the cohesive energies of 22 transition metals missed by 0.4 eV per atom on average, and a compound carries its elements' errors in proportion.", "The states at the Fermi level are averaged over about 0.1 eV.", "A label such as Ti1 counts that element's sites, in the structure's order.", "The formation energy is relative to ω-Ti (lower in r²SCAN than its usual form) and bcc W."], "values": {"formation_energy_eV_per_atom": -0.008, "energy_above_hull_meV_per_atom": 45, "cohesive_energy_eV_per_atom": 6.33, "band_gap_eV": 0.0, "states_at_fermi_level_per_eV_per_atom": 0.96, "unenhanced_sommerfeld_coefficient_mJ_per_K2_per_mol_of_atoms": 2.26, "density_g_per_cm3": 11.97, "volume_Å3_per_atom": 16.07, "magnetic_order": "none", "formation_energy_with_spin_orbit_eV_per_atom": 0.001, "band_gap_with_spin_orbit_eV": 0.0, "states_at_fermi_level_with_spin_orbit_per_eV_per_atom": 0.96, "dimensions_of_bonding": 3, "is_polar": true, "nearest_neighbours_Å": {"Ti–W": 2.69, "Ti–Ti": 2.75}, "neighbours": {"Ti1": "6 Ti (2 at 2.75, 2 at 2.77 and 2 at 3.07 Å) and 8 W (4 at 2.76, 2 at 3.20 and 2 at 3.21 Å)", "Ti2": "8 W (2 at 2.73, 2 at 2.79 and 4 at 3.19 Å) and 6 Ti (4 at 2.81 and 2 at 3.07 Å)", "Ti3": "8 W (4 at 2.69 to 2.79 and 4 at 3.17 to 3.18 Å) and 6 Ti (5 at 2.75 to 2.98 and 1 at 3.40 Å)", "W1": "8 Ti (4 at 2.73 to 2.79 and 4 at 3.19 to 3.20 Å) and 6 W (4 at 2.74 and 2 at 3.23 Å)", "W2": "8 Ti (4 at 2.69, 2 at 3.19 and 2 at 3.21 Å) and 6 W (2 at 2.74, 2 at 2.78 and 2 at 3.23 Å)", "W3": "8 Ti (4 at 2.73 to 2.79 and 4 at 3.17 to 3.18 Å) and 6 W (4 at 2.74 to 2.78 and 2 at 3.15 to 3.24 Å)"}, "lowest_mixture_of_other_formulas": [{"formula": "TiW4", "space_group": "R-3m", "share_of_atoms": 0.625, "formation_energy_eV_per_atom": -0.085, "structure_is_from": "our own calculations"}, {"formula": "Ti", "share_of_atoms": 0.375}], "energy_above_that_mixture_meV_per_atom": 45}, "structure": {"cell": {"a": 4.477, "b": 6.385, "c": 8.997}, "sites": [["Ti", "2a", 0, 0, 0], ["Ti", "2b", 0.5, 0, 0.2334], ["Ti", "4d", 0, 0.2336, 0.7402], ["W", "2a", 0, 0, 0.4856], ["W", "2b", 0.5, 0, 0.7443], ["W", "4e", 0.5, 0.2465, 0.4894]], "relaxed_in": "r²SCAN", "before_relaxation": {"source": "a calculated one from the Open Quantum Materials Database", "space_group": "Amm2", "cell": {"a": 4.485, "b": 6.395, "c": 9.007}, "sites": [["Ti", "2a", 0, 0, 0], ["Ti", "2b", 0.5, 0, 0.2347], ["Ti", "4d", 0, 0.2353, 0.7414], ["W", "2a", 0, 0, 0.4862], ["W", "2b", 0.5, 0, 0.7443], ["W", "4e", 0.5, 0.2476, 0.4901]]}}, "notes_on_the_results": {"notes": ["Another structure of this formula, one from OQMD in space group Cmmm, is level with the crystal, and has nearly the same volume.", "No lower state came from starting with parallel or opposed spins."]}, "run_times": {"relaxation_and_ground_state": ["The learned potential PET-MAD, first guess at the structure, which DFT may not use (8 atoms): 17 s on 4 vCPUs (AMD EPYC).", "r²SCAN single point, 18 runs (8 atoms): from 12 s (256 k-points, light settings) to 55 s (240 k-points, spin-polarised, light settings) on 4 vCPUs, summing to 8.4 min.", "r²SCAN single point, 3 runs (16 atoms, spin-polarised, light settings): from 17 s (128 k-points) to 27 s (120 k-points) on 16 vCPUs (AMD EPYC), summing to 67 s.", "r²SCAN relaxation, 2 runs (8 atoms): 7 s (288 k-points, 6 steps) and 19 s (672 k-points, 5 steps) on 16 vCPUs (AMD EPYC).", "r²SCAN single point with band energies (8 atoms, 360 k-points, bands at 283 k-points): 15 s on 16 vCPUs (AMD EPYC).", "r²SCAN single point with density of states (8 atoms, 216 k-points, 1,728-point k-mesh for the density of states): 8 s on 16 vCPUs (AMD EPYC).", "r²SCAN+SOC single point with density of states (8 atoms, 216 k-points, 1,728-point k-mesh for the density of states): 39 s on 16 vCPUs (AMD EPYC).", "Together these used 76 vCPU-minutes."]}}